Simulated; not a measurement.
{"formula": "LaOs2", "space_group": "Fd-3m", "property": "electric field gradients and quadrupole couplings", "method": {"name": "r²SCAN", "program": "dft", "known_error": "These runs use's own PAW data, which differ from the ground state's."}, "notes": ["The gradients are for atoms at rest. Vzz is the tensor's principal value of largest size. A coupling is the size of eQVzz/h, for the isotope's tabulated quadrupole moment Q (Stone, IAEA, INDC(NDS)-0833, 2021).", "Spin–orbit coupling is left out, which can move the gradients at and beside Os. In our tests it moved some heavy elements' by next to nothing, and Bi's in Bi₂Se₃ by over half.", "We haven't compared a gradient at Os with measurement, so the known error doesn't cover it.", "The remaining notes are on the crystal's structure and ground state.", "A real form can lie above another if it is made at high pressure or temperature. DFT can also misrank two forms, as r²SCAN puts rutile above anatase, and hcp Co above bcc."], "caution": "The crystal's structure or ground state is in some doubt; see the notes after the results.", "structure": {"origin_choice": 2, "cell": {"a": 7.723}, "sites": [["La", "8a", 0.125, 0.125, 0.125], ["Os", "16d", 0.5, 0.5, 0.5]], "relaxed_in": "r²SCAN", "starting_structure": "a measured one from the Crystallography Open Database"}, "values": {"sites": {"La": {"Vzz_1e21_V_per_m2": 0.0}, "Os": {"Vzz_1e21_V_per_m2": -24.9, "asymmetry": 0.0, "Vzz_axis": "along ⟨111⟩", "isotope": "189Os", "quadrupole_coupling_size_MHz": 517, "highest_NQR_line_MHz": 258}}}, "ground_state": {"method": "r²SCAN", "program": "dft", "energy_above_hull_meV_per_atom": 87, "magnetic_order": "none"}, "notes_on_the_results": {"notes": ["Among the atoms of Os, Vzz lies along 4 different directions.", "By Löwdin's projections in the DFT code, Os's d orbitals hold 6.94 electrons, and dxy + dx²−y² − (dxz + dyz)/2 − dz² is +0.26, with z along the axis of Vzz. These counts move charge from anions to cations, so they compare only between sites with like neighbours, and to about 0.03 electron. A positive imbalance makes Vzz more positive, but uneven p orbitals, which aren't counted, often outweigh it.", "The remaining notes are on the crystal's structure and ground state.", "Another structure of this formula, one from the Materials Project in space group P6_3/mmc, lies 32 meV per atom below the crystal."]}, "run_times": {"this_property": ["r²SCAN single point with electric field gradients (6 atoms, 15×15×15 k-mesh): 48 s on 4 vCPUs (Intel Xeon).", "r²SCAN single point with electric field gradients on a coarser k-mesh as a check (6 atoms, 12×12×12 k-mesh): 30 s on 4 vCPUs (Intel Xeon).", "r²SCAN single point (6 atoms, 9×9×9 k-mesh): 7 s on 4 vCPUs (AMD EPYC).", "Together these used 5.7 vCPU-minutes."]}}